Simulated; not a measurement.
{"formula": "Fe2Co", "space_group": "Cmmm", "property": "magnetocrystalline anisotropy and orbital moments", "method": {"name": "r²SCAN with spin–orbit coupling, in the projected form, by second variation, summed by tetrahedra", "program": "dft", "known_error": "On 20 ferromagnetic metals in our tests, given their measured structures and orders, it had the measured easy direction for 16 and the anisotropy constant within a factor of two for 10, but another order can reverse its sign. r²SCAN has no unique form for spins that can tilt. On 60 random magnets with small cells, in the DFT code but with smearing, older PAW data and coarser k-meshes, the spin–orbit part in its multicollinear form, which we trust less, differed from the projected form's by a median of 21%, and had the other sign for 6. In the projected form, second variation came within 10% of self-consistent runs for 56 of the 58 of those that had both."}, "notes": ["The anisotropy field is 2K/M, the magnetic hardness is √(K/μ₀M²), and the bound on the energy product is for a coercivity as large as that field.", "The anisotropy is for 0 K, and includes the dipolar energy. We haven't tested the orbital moments against measurements.", "An element's sites are numbered as they come in the structure.", "The remaining notes are on the crystal's structure and ground state.", "r²SCAN puts the magnetic metals Cr, Fe and Co too low in energy beside many of their compounds, so one that has been made can seem unstable, most of all where that element is among its competing phases.", "r²SCAN can give a metal moments that are too large, or that the real one lacks, and can choose the wrong order."], "structure": {"cell": {"a": 4.018, "b": 12.074, "c": 2.824}, "sites": [["Fe", "2a", 0, 0, 0], ["Fe", "2c", 0.5, 0, 0.5], ["Fe", "4i", 0, 0.3323, 0], ["Co", "4j", 0, 0.1669, 0.5]], "relaxed_in": "r²SCAN", "starting_structure": "a calculated one from the Alexandria database"}, "values": {"anisotropy_constant_MJ_per_m3": 0.065, "anisotropy_energy_meV_per_magnetic_atom": 0.0047, "easy_axis": "c", "hard_axis": "b", "direction_is_clear_of_the_k_point_error": true, "anisotropy_field_T": 0.067, "magnetic_hardness_parameter": 0.12, "bound_on_the_energy_product_kJ_per_m3": 127, "spin_magnetisation_T": 2.45, "orbital_moments_μB": {"spins along c": {"Fe1": 0.05, "Fe2": 0.05, "Fe3": 0.051, "Co": 0.068}, "spins along a": {"Fe1": 0.049, "Fe2": 0.052, "Fe3": 0.051, "Co": 0.067}}}, "measured": ["Measured on Fe2Co (phase not stated): saturation magnetisation 2.43 T (298 K, saturation induction, approximate composition)."], "ground_state": {"method": "r²SCAN", "program": "dft", "energy_above_hull_meV_per_atom": 2, "magnetic_order": "ferromagnetic"}, "notes_on_the_results": {"notes": ["Spin–orbit coupling is added to the collinear state by second variation. In r²SCAN the spin moments within atomic spheres are Fe1 2.88, Fe2 2.65, Fe3 2.95, Co 1.90 μB. The magnetic atoms are taken to be those of Fe1, Fe2, Fe3 and Co.", "The easiest direction is c. Spins along a cost 0.0047 meV per magnetic atom more, and along b, the hardest, 0.0225. The barrier between the first two is K = 0.065 MJ/m³, to within about 0.017 from the k-points and how they are summed.", "In meV per magnetic atom, the energy along a less that along c is made of +0.0038 from spin–orbit coupling in second variation with smearing, +0.0005 from removing the smearing and +0.0004 from the dipolar fields between the atoms (without a sample's shape). Half the change in each element's spin–orbit energy is Fe −0.0002, Co +0.0040. That splits what two elements cause together equally between them, and would add up to the first part if second order were exact.", "Orbital moments are means over a site's atoms, projected on orthogonalised (Löwdin) atomic orbitals, in second variation, and positive where parallel to the atom's spin.", "The dipolar part is summed over the spin density of the run without spin–orbit coupling. It leaves out each atom's field on itself, taking an atom to be all the points that lie nearest to it.", "In its projected form, r²SCAN sees the spin density only along the direction that is being tested, so a tilt of the spins away from that direction has no exchange field.", "The finest k-mesh has 3,888 points. The directions' energies are summed on it by tetrahedra, which have no smearing but converge more slowly with the k-mesh. The density, the spin and orbital moments and the elements' shares have a Gaussian smearing of 0.1 eV. The PAW data and the cutoff, of 561 eV, are the defaults of the DFT code."]}, "run_times": {"this_property": ["r²SCAN single point (6 atoms, 486 k-points, spin-polarised): 17 s on 4 vCPUs (Intel Xeon).", "NumPy and SciPy, dipolar sum over the spin density: 3 s on 4 vCPUs (Intel Xeon).", "r²SCAN single point with force-theorem magnetic anisotropy, continued from the converged state (6 atoms, 486 k-points, 3,888-point k-mesh for the non-self-consistent bands, spin-polarised): 2.4 min on 4 vCPUs (Intel Xeon).", "Together these used 11 vCPU-minutes."]}}